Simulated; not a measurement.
{"material": "Ba₀.₅Ca₀.₅Sn₀.₅Ti₀.₅O₃/La₀.₅Y₀.₅ScO₃ on SrHf₀.₂₅Ti₀.₇₅O₃(001)", "family": "junctions of perovskite oxides", "design": {"substrate": "SrHf0.25Ti0.75O3", "face": "001", "first": "Ba0.5Ca0.5Sn0.5Ti0.5O3", "second": "La0.5Y0.5ScO3"}, "junction": "Ba₀.₅Ca₀.₅Sn₀.₅Ti₀.₅O₃/La₀.₅Y₀.₅ScO₃ on SrHf₀.₂₅Ti₀.₇₅O₃(001)", "structure": "perovskite", "substrate": "SrHf₀.₂₅Ti₀.₇₅O₃", "face": "(001)", "method": {"program": "dft", "version": "0.2.0 for most permittivities and relaxations of superlattices", "settings": "PAW at 520 eV. Each layer is relaxed in r²SCAN as a strained bulk crystal. Its band edges are those of a dielectric-dependent hybrid, which is PBE0 with its share of exact exchange set once to the inverse of the layer's electronic permittivity in r²SCAN. r²SCAN adds the shifts from a finer k-mesh and from spin–orbit coupling. The potentials at the atoms of an r²SCAN superlattice line up the two layers, whose middles are held while the interfaces relax, and the barriers are the mean of its two interfaces'."}, "check_against_measurements": {"summary": "The barrier for holes was compared with five measured junctions (Schafranek et al., 2011; Treske et al., 2015; Baniecki et al., 2017; Kim et al., 2019; Hoffmann et al., 2026), which are too few for a verdict. Two of the five are photoemission values that their authors think 0.3 and 0.4 eV too small, and two more junctions were left out since laboratories disagree. Its mean error was 0.58 eV in a value, more than the measured values' mean size of 0.34 eV, and 0.43 eV in a change between two junctions, which beats predicting no change (0.73 eV) only through one of the five. Two barriers calculated as 1.1 eV were measured as 0.16 and 0.30 eV, and one calculated as −0.54 eV as 0.15 eV. HSE06, which hadn't been chosen beforehand, did better on the same five, with 0.37 eV in a value and 0.16 eV in a change. The barrier for electrons did worse than predicting no change, with a mean error of 1.2 eV on six junctions, whose values were derived from valence offsets and gaps, or from tunnelling fits that their authors call underestimates (Kim et al., 2017 and 2019; Cho et al., 2021). Alloys and the gaps are unchecked.", "properties": {"barrier for holes": {"bar": "missed, with too few cases, an error in a change of 0.43 eV, against a bar of 0.35 and 0.73 for predicting no change, and an error in a value of 0.58 eV, against a bar of 0.17", "least_change_taken_as_resolved": "0.75 eV"}}, "failed": {"barrier for electrons": "an error in a change of 0.83 eV, against a bar of 0.13 and 0.27 for predicting no change"}}, "warnings": "An alloy is one small ordered cell, the interfaces are undoped, and the atoms don't vibrate. Whether a layer could be grown, or would relax its strain, separate or take another structure, is untested. Each bulk layer keeps a centre of inversion, so a ferroelectric is calculated unpolarised. The superlattice's free planes can polarise. In five junctions with a titanate, barring their moves in the plane changed the r²SCAN line-up by up to 0.05 eV. Relaxed in the DFT code's r²SCAN, eleven alloys' lattice constants lay from 0.1% below to 0.8% above the interpolated ones, so an alloy's strains can be out by that much. Two B cations in equal amounts are in rock-salt order, whose gap may be far from a random alloy's. The layers share an AO plane at one interface and a BO₂ plane at the other, and the barriers are the mean of the two. Those planes leave no charge even where the cations' valences differ, so any electron gas is left out.", "definitions": "The barrier for electrons is the second layer's conduction edge less the first's, and that for holes is the first's valence edge less the second's. Of the four methods, the last is the result, and the only one that the check against measurements speaks of. The substrate only sets the lattice in the plane. Strain is positive under tension, against a lattice that in an alloy is interpolated linearly between calculated ones.", "barriers_from_the_first_layer_into_the_second_eV": {"r²SCAN": {"electrons": 1.565, "holes": -0.49}, "HSE06": {"electrons": 1.774, "holes": -0.54}, "dielectric-dependent hybrid": {"electrons": 1.793, "holes": -0.478}, "that hybrid with spin–orbit coupling": {"electrons": 1.796, "holes": -0.485}}, "calculated_alignment": "staggered (type II)", "layers": [{"material": "Ba₀.₅Ca₀.₅Sn₀.₅Ti₀.₅O₃", "is_an_ordered_model_of_an_alloy": true, "strains_along_the_cell_vectors_in_the_plane_percent": [-0.59, -0.59], "principal_strains_in_the_plane_percent": [-0.59, -0.59], "strain_along_the_growth_percent": 1.11, "mean_bonds_A": {"Sn–O": 2.056, "Ti–O": 1.965}, "mean_B_O_B_angles_degrees": {"in the plane": 164.2, "across the plane": 162.0}, "electronic_permittivity_r2scan": 4.71, "share_of_exact_exchange": 0.212, "orbitals_of_the_edges_r2scan": {"valence": {"O 2p": 0.987, "Ti 3d": 0.007}, "conduction": {"O 2s": 0.084, "O 2p": 0.073, "Sn 5s": 0.171, "Ti 3d": 0.666}}, "gap_eV": {"r²SCAN": 3.514, "HSE06": 4.656, "dielectric-dependent hybrid": 5.04, "that hybrid with spin–orbit coupling": 5.04}, "structure_before_relaxing_A": {"symbols": ["O", "O", "O", "O", "O", "O", "O", "O", "O", "O", "O", "O", "Sn", "Ti", "Ti", "Sn", "Ba", "Ca", "Ba", "Ca"], "cell": [[5.588, 0.0, 0.0], [0.0, 5.588, 0.0], [0.0, 0.0, 7.978136]], "positions": [[1.2573, 1.5367, -0.199436], [4.0513, 1.2573, 0.199436], [1.5367, 4.3307, -0.199436], [4.3307, 4.0513, 0.199436], [0.279425, 0.0, 1.994534], [2.514575, 2.794, 1.994534], [1.2573, 1.5367, 4.188504], [4.0513, 1.2573, 3.789632], [1.5367, 4.3307, 4.188504], [4.3307, 4.0513, 3.789632], [-0.279425, 0.0, 5.983602], [3.073425, 2.794, 5.983602], [0.0, 0.0, 0.0], [2.794, 2.794, 0.0], [0.0, 0.0, 3.989068], [2.794, 2.794, 3.989068], [2.794, 0.0, 1.994534], [0.0, 2.794, 1.994534], [2.794, 0.0, 5.983602], [0.0, 2.794, 5.983602]]}, "structure_after_relaxing_A": {"symbols": ["O", "O", "O", "O", "O", "O", "O", "O", "O", "O", "O", "O", "Sn", "Ti", "Ti", "Sn", "Ba", "Ca", "Ba", "Ca"], "cell": [[5.588, 0.0, 0.0], [0.0, 5.588, 0.0], [-0.001711, -0.001175, 8.037938]], "positions": [[1.241053, 1.607521, 7.742657], [4.042342, 1.325149, 0.013611], [1.543947, 4.261676, 8.024327], [4.345236, 3.979304, 0.295281], [0.138423, 0.284657, 2.052661], [2.506558, 2.656318, 1.96639], [1.184152, 1.551022, 4.314079], [4.118012, 1.247457, 4.029392], [1.468278, 4.339368, 4.008546], [4.402137, 4.035803, 3.723859], [5.447866, -0.285832, 5.985277], [3.079731, 2.930507, 6.071548], [0.0, 0.0, 0.0], [2.794, 2.794, 0.0], [-0.000855, -0.000587, 4.018969], [2.793145, 2.793413, 4.018969], [2.834968, -0.042227, 2.00943], [0.065917, 2.725495, 2.009561], [2.751321, 0.041052, 6.028508], [-0.067627, 2.861331, 6.028376]]}}, {"material": "La₀.₅Y₀.₅ScO₃", "is_an_ordered_model_of_an_alloy": true, "strains_along_the_cell_vectors_in_the_plane_percent": [-1.15, -1.15], "principal_strains_in_the_plane_percent": [-1.15, -1.15], "strain_along_the_growth_percent": 1.33, "mean_bonds_A": {"Sc–O": 2.095}, "mean_B_O_B_angles_degrees": {"in the plane": 144.4, "across the plane": 143.6}, "electronic_permittivity_r2scan": 4.5, "share_of_exact_exchange": 0.222, "orbitals_of_the_edges_r2scan": {"valence": {"O 2p": 0.953, "La 5p": 0.012, "La 5d": 0.012, "Y 4d": 0.014}, "conduction": {"O 2p": 0.039, "Sc 3d": 0.686, "La 5d": 0.105, "La 4f": 0.149, "Y 4d": 0.02}}, "gap_eV": {"r²SCAN": 4.589, "HSE06": 5.891, "dielectric-dependent hybrid": 6.355, "that hybrid with spin–orbit coupling": 6.351}, "structure_before_relaxing_A": {"symbols": ["O", "O", "O", "O", "O", "O", "O", "O", "O", "O", "O", "O", "Sc", "Sc", "Sc", "Sc", "La", "Y", "La", "Y"], "cell": [[5.588, 0.0, 0.0], [0.0, 5.588, 0.0], [0.0, 0.0, 8.05067]], "positions": [[1.2573, 1.5367, -0.201255], [4.0513, 1.2573, 0.201255], [1.5367, 4.3307, -0.201255], [4.3307, 4.0513, 0.201255], [0.279416, 0.0, 2.012667], [2.514584, 2.794, 2.012667], [1.2573, 1.5367, 4.22659], [4.0513, 1.2573, 3.82408], [1.5367, 4.3307, 4.22659], [4.3307, 4.0513, 3.82408], [-0.279416, 0.0, 6.038002], [3.073416, 2.794, 6.038002], [0.0, 0.0, 0.0], [2.794, 2.794, 0.0], [0.0, 0.0, 4.025335], [2.794, 2.794, 4.025335], [2.794, 0.0, 2.012667], [0.0, 2.794, 2.012667], [2.794, 0.0, 6.038002], [0.0, 2.794, 6.038002]]}, "structure_after_relaxing_A": {"symbols": ["O", "O", "O", "O", "O", "O", "O", "O", "O", "O", "O", "O", "Sc", "Sc", "Sc", "Sc", "La", "Y", "La", "Y"], "cell": [[5.588, 0.0, 0.0], [0.0, 5.588, 0.0], [0.0, 0.0, 8.101567]], "positions": [[1.095331, 1.705072, 7.568644], [3.92197, 1.129834, 0.443391], [1.66603, 4.458166, 7.658176], [4.492669, 3.882928, 0.532923], [0.54036, 0.302891, 2.025392], [2.096176, 2.939987, 2.025392], [1.095331, 1.705072, 4.583707], [3.92197, 1.129834, 3.607392], [1.66603, 4.458166, 4.494175], [4.492669, 3.882928, 3.517861], [5.04764, -0.302891, 6.076176], [3.491824, 2.648013, 6.076176], [0.0, 0.0, 0.0], [2.794, 2.794, 0.0], [0.0, 0.0, 4.050784], [2.794, 2.794, 4.050784], [2.849668, -0.253711, 2.025392], [-0.100779, 2.513388, 2.025392], [2.738332, 0.253711, 6.076176], [0.100779, 3.074612, 6.076176]]}}], "superlattice": {"thicknesses_A": {"Ba₀.₅Ca₀.₅Sn₀.₅Ti₀.₅O₃": 22.1, "La₀.₅Y₀.₅ScO₃": 26.3}, "atoms_held": [1, 3, 6, 8, 11, 14, 17, 20, 23, 26, 29, 31, 34, 36, 39, 42, 45, 48, 51, 53, 56, 59, 63, 66, 70, 73, 76, 79, 82, 85, 89, 92, 95, 98, 102, 105, 108, 111, 115, 118], "structure_before_relaxing_A": {"symbols": ["O", "O", "O", "O", "O", "O", "O", "O", "O", "O", "O", "O", "O", "O", "O", "O", "O", "O", "O", "O", "O", "O", "O", "O", "O", "O", "O", "O", "O", "O", "O", "O", "O", "Sn", "Sn", "Sn", "Ti", "Ti", "Ti", "Ti", "Ti", "Sn", "Sn", "Sn", "Ba", "Ba", "Ba", "Ca", "Ca", "Ca", "Ba", "Ba", "Ca", "Ca", "Ca", "O", "O", "O", "O", "O", "O", "O", "O", "O", "O", "O", "O", "O", "O", "O", "O", "O", "O", "O", "O", "O", "O", "O", "O", "O", "O", "O", "O", "O", "O", "O", "O", "O", "O", "O", "O", "O", "O", "O", "Sc", "Sc", "Sc", "Sc", "Sc", "Sc", "Sc", "Sc", "Sc", "Sc", "Sc", "Sc", "Sc", "La", "La", "La", "Y", "Y", "Y", "La", "La", "La", "La", "Y", "Y", "Y"], "cell": [[5.588, 0.0, 0.0], [0.0, 5.588, 0.0], [-0.004705, -0.003231, 48.434422]], "positions": [[1.238059, 1.605465, 48.139141], [1.241053, 1.607521, 7.742657], [1.239342, 1.606346, 15.780595], [4.040631, 1.323974, 8.051549], [4.03892, 1.322799, 16.089487], [1.540953, 4.25962, 48.420811], [1.543947, 4.261676, 8.024327], [1.542236, 4.260501, 16.062265], [4.343525, 3.978129, 8.333219], [4.341814, 3.976954, 16.371157], [0.138423, 0.284657, 2.052661], [0.136712, 0.283482, 10.090599], [0.135001, 0.282307, 18.128537], [2.506558, 2.656318, 1.96639], [2.504847, 2.655143, 10.004328], [2.503136, 2.653968, 18.042266], [1.184152, 1.551022, 4.314079], [1.182441, 1.549847, 12.352017], [1.18073, 1.548672, 20.389955], [4.118012, 1.247457, 4.029392], [4.116301, 1.246282, 12.06733], [4.11459, 1.245107, 20.105268], [1.468278, 4.339368, 4.008546], [1.466567, 4.338193, 12.046484], [1.464856, 4.337018, 20.084422], [4.402137, 4.035803, 3.723859], [4.400426, 4.034628, 11.761797], [4.398715, 4.033453, 19.799735], [5.447866, 5.302168, 5.985277], [5.446155, 5.300993, 14.023215], [3.079731, 2.930507, 6.071548], [3.07802, 2.929332, 14.109486], [3.076309, 2.928157, 22.147424], [-0.0, -0.0, 0.0], [5.586289, 5.586825, 8.037938], [5.584578, 5.58565, 16.075876], [2.792289, 2.792825, 8.037938], [2.790578, 2.79165, 16.075876], [5.587145, 5.587413, 4.018969], [5.585434, 5.586238, 12.056907], [5.583723, 5.585063, 20.094845], [2.793145, 2.793413, 4.018969], [2.791434, 2.792238, 12.056907], [2.789723, 2.791063, 20.094845], [2.834968, 5.545773, 2.00943], [2.833257, 5.544598, 10.047368], [2.831546, 5.543423, 18.085306], [0.065917, 2.725495, 2.009561], [0.064206, 2.72432, 10.047499], [0.062495, 2.723145, 18.085437], [2.751321, 0.041052, 6.028508], [2.74961, 0.039877, 14.066446], [5.520373, 2.861331, 6.028376], [5.518662, 2.860156, 14.066314], [5.516951, 2.858981, 22.104252], [1.090626, 1.701841, 23.596798], [1.090626, 1.701841, 31.698365], [1.090626, 1.701841, 39.799932], [3.917265, 1.126603, 24.573112], [3.917265, 1.126603, 32.674679], [3.917265, 1.126603, 40.776246], [3.92197, 1.129834, 0.443391], [1.661325, 4.454935, 23.68633], [1.661325, 4.454935, 31.787897], [1.661325, 4.454935, 39.889464], [4.487964, 3.879697, 24.662644], [4.487964, 3.879697, 32.764211], [4.487964, 3.879697, 40.865778], [4.492669, 3.882928, 0.532923], [0.535655, 0.29966, 26.155113], [0.535655, 0.29966, 34.25668], [0.535655, 0.29966, 42.358247], [2.091471, 2.936756, 26.155113], [2.091471, 2.936756, 34.25668], [2.091471, 2.936756, 42.358247], [1.090626, 1.701841, 28.713428], [1.090626, 1.701841, 36.814995], [1.090626, 1.701841, 44.916562], [3.917265, 1.126603, 27.737113], [3.917265, 1.126603, 35.83868], [3.917265, 1.126603, 43.940247], [1.661325, 4.454935, 28.623896], [1.661325, 4.454935, 36.725463], [1.661325, 4.454935, 44.82703], [4.487964, 3.879697, 27.647582], [4.487964, 3.879697, 35.749149], [4.487964, 3.879697, 43.850716], [5.042935, 5.281878, 22.10433], [5.042935, 5.281878, 30.205897], [5.042935, 5.281878, 38.307464], [5.042935, 5.281878, 46.409031], [3.487119, 2.644782, 30.205897], [3.487119, 2.644782, 38.307464], [3.487119, 2.644782, 46.409031], [5.583295, 5.584769, 24.129721], [5.583295, 5.584769, 32.231288], [5.583295, 5.584769, 40.332855], [2.789295, 2.790769, 24.129721], [2.789295, 2.790769, 32.231288], [2.789295, 2.790769, 40.332855], [2.794, 2.794, -0.0], [5.583295, 5.584769, 28.180505], [5.583295, 5.584769, 36.282072], [5.583295, 5.584769, 44.383639], [2.789295, 2.790769, 28.180505], [2.789295, 2.790769, 36.282072], [2.789295, 2.790769, 44.383639], [2.844963, 5.331058, 26.155113], [2.844963, 5.331058, 34.25668], [2.844963, 5.331058, 42.358247], [5.482516, 2.510157, 26.155113], [5.482516, 2.510157, 34.25668], [5.482516, 2.510157, 42.358247], [2.733627, 0.25048, 22.10433], [2.733627, 0.25048, 30.205897], [2.733627, 0.25048, 38.307464], [2.733627, 0.25048, 46.409031], [0.096074, 3.071381, 30.205897], [0.096074, 3.071381, 38.307464], [0.096074, 3.071381, 46.409031]]}, "structure_after_relaxing_A": {"symbols": ["O", "O", "O", "O", "O", "O", "O", "O", "O", "O", "O", "O", "O", "O", "O", "O", "O", "O", "O", "O", "O", "O", "O", "O", "O", "O", "O", "O", "O", "O", "O", "O", "O", "Sn", "Sn", "Sn", "Ti", "Ti", "Ti", "Ti", "Ti", "Sn", "Sn", "Sn", "Ba", "Ba", "Ba", "Ca", "Ca", "Ca", "Ba", "Ba", "Ca", "Ca", "Ca", "O", "O", "O", "O", "O", "O", "O", "O", "O", "O", "O", "O", "O", "O", "O", "O", "O", "O", "O", "O", "O", "O", "O", "O", "O", "O", "O", "O", "O", "O", "O", "O", "O", "O", "O", "O", "O", "O", "O", "Sc", "Sc", "Sc", "Sc", "Sc", "Sc", "Sc", "Sc", "Sc", "Sc", "Sc", "Sc", "Sc", "La", "La", "La", "Y", "Y", "Y", "La", "La", "La", "La", "Y", "Y", "Y"], "cell": [[5.588, 0.0, 0.0], [0.0, 5.588, 0.0], [-0.004705, -0.003231, 48.434422]], "positions": [[1.15986, 1.592598, 47.91212], [1.241053, 1.607521, 7.742657], [1.237411, 1.5987, 15.779737], [4.040631, 1.323974, 8.051549], [4.04127, 1.330369, 16.130378], [1.645401, 4.390188, 47.992798], [1.543947, 4.261676, 8.024327], [1.524682, 4.237354, 16.028659], [4.343525, 3.978129, 8.333219], [4.319592, 3.977075, 16.346569], [0.205993, 0.25549, 2.061451], [0.136712, 0.283482, 10.090599], [0.187376, 0.25107, 18.118879], [2.40527, 2.686467, 2.022639], [2.504847, 2.655143, 10.004328], [2.452796, 2.698257, 18.067728], [1.154939, 1.54457, 4.364777], [1.182441, 1.549847, 12.352017], [1.238082, 1.514231, 20.460873], [4.113462, 1.253683, 3.974833], [4.116301, 1.246282, 12.06733], [4.069235, 1.145273, 20.028257], [1.430549, 4.320179, 4.079573], [1.466567, 4.338193, 12.046484], [1.610362, 4.410858, 20.377954], [4.365646, 4.050986, 3.770241], [4.400426, 4.034628, 11.761797], [4.53742, 3.942991, 19.693223], [5.422637, 5.312909, 6.001606], [5.446155, 5.300993, 14.023215], [3.083061, 2.915096, 6.081271], [3.07802, 2.929332, 14.109486], [3.308668, 2.782028, 22.085824], [0.013883, -0.029294, -0.013126], [5.586289, 5.586825, 8.037938], [5.580632, 5.574887, 16.084203], [2.792289, 2.792825, 8.037938], [2.779492, 2.794404, 16.068071], [5.585522, 5.56777, 4.034886], [5.585434, 5.586238, 12.056907], [5.556294, 5.579417, 20.155775], [2.766828, 2.777191, 4.035282], [2.791434, 2.792238, 12.056907], [2.853108, 2.810529, 20.1015], [2.837874, 5.487712, 2.014218], [2.833257, 5.544598, 10.047368], [2.816721, 5.521906, 18.098405], [0.040596, 2.664224, 2.215241], [0.064206, 2.72432, 10.047499], [0.041322, 2.665348, 17.970323], [2.753518, 0.039031, 6.030495], [2.74961, 0.039877, 14.066446], [5.518273, 2.869749, 6.067267], [5.518662, 2.860156, 14.066314], [5.644403, 2.962936, 22.056209], [1.13542, 1.647933, 23.602299], [1.090626, 1.701841, 31.698365], [1.09307, 1.702635, 39.79255], [3.917809, 1.108883, 24.467925], [3.917265, 1.126603, 32.674679], [3.926584, 1.131368, 40.771377], [3.920132, 1.037497, 0.02936], [1.741951, 4.524974, 23.809107], [1.661325, 4.454935, 31.787897], [1.664812, 4.456115, 39.888014], [4.487878, 3.878724, 24.661254], [4.487964, 3.879697, 32.764211], [4.493491, 3.880536, 40.846497], [4.637796, 3.79525, 0.368987], [0.517477, 0.303311, 26.150745], [0.535655, 0.29966, 34.25668], [0.53674, 0.305827, 42.340155], [2.09143, 2.922676, 26.159466], [2.091471, 2.936756, 34.25668], [2.097881, 2.918294, 42.332441], [1.094157, 1.70077, 28.717732], [1.090626, 1.701841, 36.814995], [1.080756, 1.707059, 44.920283], [3.92272, 1.139336, 27.716269], [3.917265, 1.126603, 35.83868], [3.909585, 1.10007, 43.966107], [1.656309, 4.455324, 28.621163], [1.661325, 4.454935, 36.725463], [1.710532, 4.486853, 44.715374], [4.484374, 3.887584, 27.641132], [4.487964, 3.879697, 35.749149], [4.497743, 3.871118, 43.81705], [5.185766, 5.335184, 22.006557], [5.04061, 5.283965, 30.204562], [5.042935, 5.281878, 38.307464], [5.136058, 5.242279, 46.379083], [3.488711, 2.644419, 30.204571], [3.487119, 2.644782, 38.307464], [3.445097, 2.714328, 46.354575], [5.614419, 5.56421, 24.141216], [5.583295, 5.584769, 32.231288], [5.585436, 5.586555, 40.319926], [2.751939, 2.787603, 24.137792], [2.789295, 2.790769, 32.231288], [2.79393, 2.78917, 40.321214], [2.891985, 2.781805, -0.015253], [5.580585, 5.590001, 28.177101], [5.583295, 5.584769, 36.282072], [5.60799, 5.565772, 44.340893], [2.790944, 2.794762, 28.17782], [2.789295, 2.790769, 36.282072], [2.783594, 2.788437, 44.352369], [2.849587, 5.33707, 26.125289], [2.844963, 5.331058, 34.25668], [2.850554, 5.323907, 42.346951], [5.479812, 2.519143, 26.147177], [5.482516, 2.510157, 34.25668], [5.490223, 2.511927, 42.33036], [2.74253, 0.212331, 22.168165], [2.730173, 0.250812, 30.201225], [2.733627, 0.25048, 38.307464], [2.765656, 0.233362, 46.340196], [0.097483, 3.073264, 30.203197], [0.096074, 3.071381, 38.307464], [0.068721, 3.009192, 46.454493]]}}, "run_times": ["r²SCAN relaxation of a strained layer in the DFT code, 4 runs (20 atoms): 38 to 69 s each on 16 vCPUs (AMD EPYC, Intel Xeon).", "r²SCAN bands and permittivity of a strained layer in the DFT code, 2 runs (20 atoms): 93 to 105 s each on 16 vCPUs (AMD EPYC, Intel Xeon).", "r²SCAN, HSE06, dielectric-dependent hybrid and spin–orbit levels of a strained layer in the DFT code, 2 runs (20 atoms): 172 to 217 s each on 16 vCPUs (AMD EPYC, Intel Xeon).", "r²SCAN relaxation of the superlattice (120 atoms): 183 s on 16 vCPUs (AMD EPYC)."]}